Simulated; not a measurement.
{"series": "The ions of M(CO)(PMe3), in the gas", "what_changes": "the central atom, M", "about": "These values are gathered from the members' own records, and the series may have further members that aren't given here. A pair of members is compared in the methods that have both. The methods disagree on it if two put it in opposite orders, each by more than any stated margin, and it's otherwise too close to tell if one is within that margin. Signs are counted likewise. A percentage is null where the mean size is within the margin. Agreement between methods doesn't show that they're right.", "quantities": [{"quantity": "the vertical ionisation energy, in eV", "methods_and_checks": ["Single points in PySCF, in a triple-zeta basis with diffuse functions (quadruple zeta for CCSD(T)), on ωB97X-D3(BJ) structures, with a shared spin–orbit shift and, unless the value is vertical, zero-point energy. A member may never have been made. The check that follows covers only the members that are marked as within it. On 24 measured vertical ionisation energies of transition metals' compounds (d⁰ and d¹⁰ halides and oxides, metallocenes and two carbonyls), ωB97M-V is off by a mean of 0.22 eV (2.3%), which passes the limit of 5% that was set beforehand, as do its trends."], "members": [{"member": "Mo(CO)(PMe3)", "note": "In the reference determinant of B2GP-PLYP-D3(BJ), Mo(CO)(PMe3) is a mixture of spins (⟨S²⟩ is 2.21, against 2.00 for a pure triplet), which makes B2GP-PLYP-D3(BJ) less sure.", "ωB97M-V": 5.9, "PBE0-D3(BJ)": 5.98, "r²SCAN-D4": 6.06, "B2GP-PLYP-D3(BJ)": 6.13, "CCSD(T)": 6.13}, {"member": "Ru(CO)(PMe3)", "note": "ωB97M-V is 0.35 eV from CCSD(T) for this value, so the main value is unsure. The triplet of Ru(CO)(PMe3) lies too close to its singlet to be sure of its spin.", "ωB97M-V": 5.93, "PBE0-D3(BJ)": 5.96, "r²SCAN-D4": 6.04, "B2GP-PLYP-D3(BJ)": 6.36, "CCSD(T)": 6.29}, {"member": "Rh(CO)(PMe3)", "ωB97M-V": 6.73, "PBE0-D3(BJ)": 6.65, "r²SCAN-D4": 6.71, "B2GP-PLYP-D3(BJ)": 6.95, "CCSD(T)": 6.87}, {"member": "Ir(CO)(PMe3)", "ωB97M-V": 7.14, "PBE0-D3(BJ)": 7.14, "r²SCAN-D4": 7.23, "B2GP-PLYP-D3(BJ)": 7.4, "CCSD(T)": 7.37}, {"member": "Ni(CO)(PMe3)", "note": "ωB97M-V is 0.60 eV from CCSD(T) for this value, so the main value is unsure. CCSD(T) is unsure, since its triples move it by 0.93 eV for this value. Its own record has more doubts.", "ωB97M-V": 6.18, "PBE0-D3(BJ)": 6.23, "r²SCAN-D4": 6.72, "B2GP-PLYP-D3(BJ)": 7.77, "CCSD(T)": 6.78}], "agreement": {"margin": 0.05, "all methods": {"on_each_member's_sign": {"agree": 5, "disagree": 0}, "on_each_pair's_order": {"agree": 7, "disagree": 2, "too_close_to_tell": 1}}, "PBE0-D3(BJ) against ωB97M-V": {"on_each_member's_sign": {"agree": 5, "disagree": 0}, "on_each_pair's_order": {"agree": 9, "disagree": 0, "too_close_to_tell": 1}, "mean_difference": 0.016, "mean_absolute_difference_as_percent_of_the_mean_size": 0.8, "mean_absolute_difference_in_changes_between_members_as_percent_of_their_mean_size": 11.3}, "r²SCAN-D4 against ωB97M-V": {"on_each_member's_sign": {"agree": 5, "disagree": 0}, "on_each_pair's_order": {"agree": 8, "disagree": 0, "too_close_to_tell": 2}, "mean_difference": 0.176, "mean_absolute_difference_as_percent_of_the_mean_size": 2.9, "mean_absolute_difference_in_changes_between_members_as_percent_of_their_mean_size": 36.3}, "B2GP-PLYP-D3(BJ) against ωB97M-V": {"on_each_member's_sign": {"agree": 5, "disagree": 0}, "on_each_pair's_order": {"agree": 7, "disagree": 2, "too_close_to_tell": 1}, "mean_difference": 0.546, "mean_absolute_difference_as_percent_of_the_mean_size": 8.6, "mean_absolute_difference_in_changes_between_members_as_percent_of_their_mean_size": 89.6}, "CCSD(T) against ωB97M-V": {"on_each_member's_sign": {"agree": 5, "disagree": 0}, "on_each_pair's_order": {"agree": 9, "disagree": 0, "too_close_to_tell": 1}, "mean_difference": 0.312, "mean_absolute_difference_as_percent_of_the_mean_size": 4.9, "mean_absolute_difference_in_changes_between_members_as_percent_of_their_mean_size": 32.0}}}, {"quantity": "the adiabatic ionisation energy, in eV", "methods_and_checks": ["Single points in PySCF, in a triple-zeta basis with diffuse functions (quadruple zeta for CCSD(T)), on ωB97X-D3(BJ) structures, with a shared spin–orbit shift and, unless the value is vertical, zero-point energy. A member may never have been made. Each ion has the lowest form that any start reached. Other isomers weren't searched for, and may lie lower. The check that follows covers only the members that are marked as within it. On 23 measured adiabatic ionisation energies of transition metals' compounds (small oxides, carbonyls, Cp compounds and three monofluorides), ωB97M-V is off by a mean of 0.22 eV (2.9%), which passes the limit of 5% that was set beforehand, as do its trends."], "members": [{"member": "Mo(CO)(PMe3)", "note": "CCSD(T) is unsure, since its triples move it by 0.70 eV for this value. In the reference determinant of B2GP-PLYP-D3(BJ), Mo(CO)(PMe3) is a mixture of spins (⟨S²⟩ is 2.21, against 2.00 for a pure triplet), which makes B2GP-PLYP-D3(BJ) less sure.", "ωB97M-V": 5.29, "PBE0-D3(BJ)": 5.52, "r²SCAN-D4": 5.71, "B2GP-PLYP-D3(BJ)": 5.67, "CCSD(T)": 5.53}, {"member": "Ru(CO)(PMe3)", "note": "ωB97M-V is 0.43 eV from CCSD(T) for this value, so the main value is unsure. The triplet of Ru(CO)(PMe3) lies too close to its singlet to be sure of its spin.", "ωB97M-V": 5.69, "PBE0-D3(BJ)": 5.78, "r²SCAN-D4": 5.89, "B2GP-PLYP-D3(BJ)": 6.22, "CCSD(T)": 6.12}, {"member": "Rh(CO)(PMe3)", "ωB97M-V": 6.17, "PBE0-D3(BJ)": 6.04, "r²SCAN-D4": 5.95, "B2GP-PLYP-D3(BJ)": 6.12, "CCSD(T)": 6.13}, {"member": "Ir(CO)(PMe3)", "note": "The spin–orbit shift, which is only rough for a transition metal's ions, is 0.30 eV for this value.", "ωB97M-V": 6.81, "PBE0-D3(BJ)": 6.65, "r²SCAN-D4": 6.62, "B2GP-PLYP-D3(BJ)": 6.67, "CCSD(T)": 6.71}, {"member": "Ni(CO)(PMe3)", "note": "ωB97M-V is 0.74 eV from CCSD(T) for this value, so the main value is unsure. CCSD(T) is unsure, since its triples move it by 1.07 eV for this value. Its own record has more doubts.", "ωB97M-V": 5.88, "PBE0-D3(BJ)": 6.02, "r²SCAN-D4": 6.64, "B2GP-PLYP-D3(BJ)": 7.6, "CCSD(T)": 6.62}], "agreement": {"margin": 0.05, "all methods": {"on_each_member's_sign": {"agree": 5, "disagree": 0}, "on_each_pair's_order": {"agree": 7, "disagree": 3}}, "PBE0-D3(BJ) against ωB97M-V": {"on_each_member's_sign": {"agree": 5, "disagree": 0}, "on_each_pair's_order": {"agree": 9, "disagree": 0, "too_close_to_tell": 1}, "mean_difference": 0.034, "mean_absolute_difference_as_percent_of_the_mean_size": 2.5, "mean_absolute_difference_in_changes_between_members_as_percent_of_their_mean_size": 29.8}, "r²SCAN-D4 against ωB97M-V": {"on_each_member's_sign": {"agree": 5, "disagree": 0}, "on_each_pair's_order": {"agree": 8, "disagree": 1, "too_close_to_tell": 1}, "mean_difference": 0.194, "mean_absolute_difference_as_percent_of_the_mean_size": 6.0, "mean_absolute_difference_in_changes_between_members_as_percent_of_their_mean_size": 73.0}, "B2GP-PLYP-D3(BJ) against ωB97M-V": {"on_each_member's_sign": {"agree": 5, "disagree": 0}, "on_each_pair's_order": {"agree": 7, "disagree": 3}, "mean_difference": 0.488, "mean_absolute_difference_as_percent_of_the_mean_size": 9.5, "mean_absolute_difference_in_changes_between_members_as_percent_of_their_mean_size": 122.2}, "CCSD(T) against ωB97M-V": {"on_each_member's_sign": {"agree": 5, "disagree": 0}, "on_each_pair's_order": {"agree": 8, "disagree": 1, "too_close_to_tell": 1}, "mean_difference": 0.254, "mean_absolute_difference_as_percent_of_the_mean_size": 5.2, "mean_absolute_difference_in_changes_between_members_as_percent_of_their_mean_size": 61.1}}}, {"quantity": "the adiabatic electron affinity, in eV", "methods_and_checks": ["Single points in PySCF, in a triple-zeta basis with diffuse functions (quadruple zeta for CCSD(T)), on ωB97X-D3(BJ) structures, with a shared spin–orbit shift and, unless the value is vertical, zero-point energy. A member may never have been made. Each ion has the lowest form that any start reached. Other isomers weren't searched for, and may lie lower. The check that follows covers only the members that are marked as within it. On 36 measured adiabatic electron affinities of transition metals' compounds (mostly oxides and carbonyls, with only two halides), ωB97M-V is off by a mean of 0.20 eV (9.8%), which passes the limit of 12% that was set beforehand, as do its trends."], "members": [{"member": "Mo(CO)(PMe3)", "note": "In the reference determinant of B2GP-PLYP-D3(BJ), Mo(CO)(PMe3) is a mixture of spins (⟨S²⟩ is 2.21, against 2.00 for a pure triplet), which makes B2GP-PLYP-D3(BJ) less sure. The quartet of Mo(CO)(PMe3)⁻ lies too close to its doublet to be sure of its spin. Its own record has more doubts.", "ωB97M-V": 0.53, "PBE0-D3(BJ)": 0.55, "r²SCAN-D4": 0.62, "B2GP-PLYP-D3(BJ)": 0.61, "CCSD(T)": 0.77}, {"member": "Ru(CO)(PMe3)", "note": "The triplet of Ru(CO)(PMe3) lies too close to its singlet to be sure of its spin. In the reference determinant of CCSD(T), Ru(CO)(PMe3)⁻ is a mixture of spins (⟨S²⟩ is 1.18, against 0.75 for a pure doublet), which makes CCSD(T) less sure.", "ωB97M-V": 0.43, "PBE0-D3(BJ)": 0.53, "r²SCAN-D4": 0.67, "B2GP-PLYP-D3(BJ)": 0.78, "CCSD(T)": 0.56}, {"member": "Rh(CO)(PMe3)", "note": "ωB97M-V is 0.48 eV from CCSD(T) for this value, so the main value is unsure.", "ωB97M-V": 0.78, "PBE0-D3(BJ)": 1.03, "r²SCAN-D4": 1.33, "B2GP-PLYP-D3(BJ)": 1.53, "CCSD(T)": 1.26}, {"member": "Ir(CO)(PMe3)", "note": "ωB97M-V is 0.49 eV from CCSD(T) for this value, so the main value is unsure. The spin–orbit shift, which is only rough for a transition metal's ions, is 0.31 eV for this value.", "ωB97M-V": 0.58, "PBE0-D3(BJ)": 0.86, "r²SCAN-D4": 1.04, "B2GP-PLYP-D3(BJ)": 1.22, "CCSD(T)": 1.07}, {"member": "Ni(CO)(PMe3)", "note": "No form of Ni(CO)(PMe3)⁻ was found that holds its electron and lies less than 1 eV above Ni(CO)(PMe3), in ωB97X-D3(BJ) and without zero-point energy."}], "agreement": {"margin": 0.05, "all methods": {"on_each_member's_sign": {"agree": 4, "disagree": 0}, "on_each_pair's_order": {"agree": 4, "disagree": 1, "too_close_to_tell": 1}}, "PBE0-D3(BJ) against ωB97M-V": {"on_each_member's_sign": {"agree": 4, "disagree": 0}, "on_each_pair's_order": {"agree": 4, "disagree": 0, "too_close_to_tell": 2}, "mean_difference": 0.163, "mean_absolute_difference_as_percent_of_the_mean_size": 28.0, "mean_absolute_difference_in_changes_between_members_as_percent_of_their_mean_size": 84.5}, "r²SCAN-D4 against ωB97M-V": {"on_each_member's_sign": {"agree": 4, "disagree": 0}, "on_each_pair's_order": {"agree": 4, "disagree": 0, "too_close_to_tell": 2}, "mean_difference": 0.335, "mean_absolute_difference_as_percent_of_the_mean_size": 57.8, "mean_absolute_difference_in_changes_between_members_as_percent_of_their_mean_size": 145.5}, "B2GP-PLYP-D3(BJ) against ωB97M-V": {"on_each_member's_sign": {"agree": 4, "disagree": 0}, "on_each_pair's_order": {"agree": 4, "disagree": 1, "too_close_to_tell": 1}, "mean_difference": 0.455, "mean_absolute_difference_as_percent_of_the_mean_size": 78.4, "mean_absolute_difference_in_changes_between_members_as_percent_of_their_mean_size": 209.1}, "CCSD(T) against ωB97M-V": {"on_each_member's_sign": {"agree": 4, "disagree": 0}, "on_each_pair's_order": {"agree": 5, "disagree": 0, "too_close_to_tell": 1}, "mean_difference": 0.335, "mean_absolute_difference_as_percent_of_the_mean_size": 57.8, "mean_absolute_difference_in_changes_between_members_as_percent_of_their_mean_size": 120.0}}}, {"quantity": "the peak of the total cross section for ionisation by electrons, in Å²", "methods_and_checks": ["The binary-encounter-Bethe (BEB) model, on PySCF's Hartree–Fock orbitals with its threshold moved to DFT's ionisation energy, or on G₀W₀'s levels from ωB97X-D3(BJ). Both have core potentials beyond Ne. On 1 measured peak cross section of a transition metal's compound, BEB on Hartree–Fock's levels is off by 0.30 Å² (2.0%), but that is too few to judge."], "members": [{"member": "Mo(CO)(PMe3)", "note": "In the reference determinant of B2GP-PLYP-D3(BJ), Mo(CO)(PMe3) is a mixture of spins (⟨S²⟩ is 2.21, against 2.00 for a pure triplet), which makes B2GP-PLYP-D3(BJ) less sure.", "BEB on Hartree–Fock's levels": 22.1, "BEB on G₀W₀'s levels": 26.5}, {"member": "Ru(CO)(PMe3)", "note": "The triplet of Ru(CO)(PMe3) lies too close to its singlet to be sure of its spin.", "BEB on Hartree–Fock's levels": 22.6, "BEB on G₀W₀'s levels": 26.5}, {"member": "Rh(CO)(PMe3)", "BEB on Hartree–Fock's levels": 20.7, "BEB on G₀W₀'s levels": 24.6}, {"member": "Ir(CO)(PMe3)", "BEB on Hartree–Fock's levels": 21.3, "BEB on G₀W₀'s levels": 25.3}, {"member": "Ni(CO)(PMe3)", "BEB on Hartree–Fock's levels": 18.3, "BEB on G₀W₀'s levels": 22.3}], "agreement": {"BEB on G₀W₀'s levels against BEB on Hartree–Fock's levels": {"on_each_member's_sign": {"agree": 5, "disagree": 0}, "on_each_pair's_order": {"agree": 9, "disagree": 0, "too_close_to_tell": 1}, "mean_difference": 4.04, "mean_absolute_difference_as_percent_of_the_mean_size": 19.2, "mean_absolute_difference_in_changes_between_members_as_percent_of_their_mean_size": 11.0}}}, {"quantity": "the mean static electronic polarisability, in Å³", "methods_and_checks": ["ωB97M-V without its VV10 term, in PySCF, with all electrons in x2c-TZVPPall and diffuse functions. The polarisability is the electronic part alone, from the dipole in small static fields. The check that follows covers only the members that are marked as within it. On 16 measured polarisabilities (of hydrides, halides, three metallocenes and OsO4), ωB97M-V is off by a mean of 0.31 Å³ (3.6%), which passes the limit of 6% that was set beforehand, as do its trends."], "members": [{"member": "Mo(CO)(PMe3)", "note": "In the reference determinant of B2GP-PLYP-D3(BJ), Mo(CO)(PMe3) is a mixture of spins (⟨S²⟩ is 2.21, against 2.00 for a pure triplet), which makes B2GP-PLYP-D3(BJ) less sure.", "ωB97M-V": 21.1}, {"member": "Ru(CO)(PMe3)", "note": "The triplet of Ru(CO)(PMe3) lies too close to its singlet to be sure of its spin.", "ωB97M-V": 19.3}, {"member": "Rh(CO)(PMe3)", "ωB97M-V": 18.9}, {"member": "Ir(CO)(PMe3)", "ωB97M-V": 19.1}, {"member": "Ni(CO)(PMe3)", "ωB97M-V": 17.5}]}]}